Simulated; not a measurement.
{"formula": "Ac3Cu2MnO9", "space_group": "P-3m1", "property": "magnetic ground state among collinear orders", "method": {"name": "r²SCAN+U (U = 3 eV on Cu and 1.7 eV on Mn)", "program": "dft", "known_error": "On oxides and halides with a U in our tests, it told rightly whether a magnet has a net moment or is an antiferromagnet in 158 of 184, missed measured ordered moments by 0.3 μB on average, and gave an order to 10 of 11 that really have none."}, "notes": ["The moments are spins alone, and a site's is that within a sphere whose radius is about 0.4 of its atom's shortest bond.", "A label such as O1 counts that element's sites, in the structure's order.", "The values with spin–orbit coupling rest on a further run, with no atom moved and the spins started along c. All the others leave it out.", "In our tests on ten oxides and oxychlorides of divalent Cu, the gap in r²SCAN with a U missed measured ones by 0.4 eV on average, and was from 1.0 too narrow to 0.4 too wide.", "Where Cu is beyond divalent, the gap and the moments can be false: r²SCAN with a U gave both to LaCuO₃, whose films are paramagnetic metals (Wang et al., arXiv:2504.07369, 2025)."], "caution": "Some of these results are doubtful; see the notes after them.", "values": {"magnetic_order": "antiferromagnetic", "kind_of_order_is_decided_in_this_method": true, "net_moment_μB_per_formula_unit": 0.0, "site_moments_μB": {"Cu": [0.75, -0.75], "Mn": [2.69, -2.69], "O1": [0.23, -0.23, 0.0], "O2": [0.06, -0.06, 0.02, -0.02]}, "with_spin_orbit": {"sizes_of_spin_moments_μB": {"Cu": 0.75, "Mn": 2.69, "O": {"from": 0.0, "to": 0.23}}}, "without_it_on_the_same_k_points": {"sizes_of_spin_moments_μB": {"Cu": 0.75, "Mn": 2.69, "O": {"from": 0.0, "to": 0.23}}}, "list_of_orders": [{"order": "the ground state's order (spins opposed in 2/3 of the Mn–Mn pairs at 5.55 Å and none at 6.81 Å)", "energy_meV_per_magnetic_atom": -101}, {"order": "spins opposed in none of the Mn–Mn pairs at 5.55 Å and all at 6.81 Å", "energy_meV_per_magnetic_atom": -27}, {"order": "spins opposed in none of the Mn–Mn pairs at 5.55 Å and all at 6.81 Å (0.6 μB on Cu)", "energy_meV_per_magnetic_atom": -27}, {"order": "spins opposed in 2/3 of the Mn–Mn pairs at 5.55 Å and all at 6.81 Å (0.6 μB on Cu)", "energy_meV_per_magnetic_atom": -27}, {"order": "parallel spins (0.2 μB on Cu)", "energy_meV_per_magnetic_atom": 0}]}, "structure": {"cell": {"a": 5.555, "c": 6.816}, "sites": [["Cu", "2d", "1/3", "2/3", 0.3341], ["Mn", "1a", 0, 0, 0], ["Ac", "1b", 0, 0, 0.5], ["Ac", "2d", "1/3", "2/3", 0.83], ["O", "3f", 0.5, 0, 0.5], ["O", "6i", 0.1617, 0.8383, 0.1607]], "relaxed_in": "r²SCAN+U (U = 3 eV on Cu and 1.7 eV on Mn)", "starting_structure": "a calculated one from the Alexandria database"}, "ground_state": {"method": "r²SCAN+U", "program": "dft", "energy_above_hull_meV_per_atom": 2}, "notes_on_the_results": {"notes": ["By their coarse meshes of k-points, the list's energies can be several meV off.", "Spins are opposed in 2/3 of the Cu–Cu pairs at 3.92 Å and in 1/3 of the Cu–Mn pairs at 3.93 Å. The spins form (100) layers 1.6 Å apart, three up and three down. The pairs that O bridges at over 140° are Cu–O–Cu at 3.92 Å (180°), 2/3 opposed; and Cu–O–Mn at 3.93 Å (180°), 1/3 opposed.", "This is the lowest state found from 16 collinear starts. The list's distances and energies, per Cu or Mn atom, are from rougher runs with fewer k-points, on the structure relaxed from parallel spins. With the two compared states relaxed and with the full k-points, this state lies 102 meV per Cu or Mn atom below the state whose large Mn spins are parallel. The list leaves out further states, from −57 up. In the list, the states at −27 and 0 are metals.", "By our own fit to the orders' energies, the Mn–Mn pairs at 5.55 Å favour opposed spins, yet this order has 1/3 of them parallel. So a non-collinear order, which this search leaves out, is likely to be lower on the undistorted crystal, although this order's distortion can make up for that.", "In its magnetic order, a distortion strains the crystal by up to 1.8% and shifts atoms by up to 0.05 Å, which is averaged out in the structure that is given. Before that averaging, Cu has 6 O at 1.94 to 2.11 Å."]}}